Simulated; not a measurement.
{"formula": "YFeC", "space_group": "Imma", "property": "magnetic ordering temperature, exchange couplings and magnons", "method": {"name": "r²SCAN linear response, with a classical Monte Carlo", "program": "The DFT code and UppASD 6.0.2"}, "notes": ["The spins are turned slightly, with all the electrons free to relax, and the energy is mapped on E = −Σ J e·e over pairs of unit vectors, so a positive J favours parallel spins.", "The model leaves out anisotropy, which can hold a collinear order against a small gain.", "The Curie–Weiss temperature is much rougher than an ordering temperature, and can have the wrong sign where couplings compete.", "A coupling's neighbours are the number of such pairs that an atom of its first site has, on average.", "The remaining notes are on the crystal's structure and ground state.", "r²SCAN puts the magnetic metals Cr, Fe and Co too low in energy beside many of their compounds, so one that has been made can seem unstable, most of all where that element is among its competing phases.", "r²SCAN can give a metal moments that are too large, or that the real one lacks, and can choose the wrong order."], "caution": "Some of these results are doubtful; see the notes after them.", "values": {"neel_temperature_K": null, "mean_field_temperature_K": null, "curie_weiss_temperature_K": -1420, "model_keeps_the_order": false, "magnon_bandwidth_meV": null, "mean_spins_with_what_they_induce_μB": {"Fe": 1.32}, "chief_couplings": [{"pair": "Fe–Fe", "distance_Å": 2.47, "neighbours": 2, "spins": "opposed", "J_meV": -20.1}, {"pair": "Fe–Fe", "distance_Å": 3.76, "neighbours": 2, "spins": "parallel", "J_meV": -104.1}, {"pair": "Fe–Fe", "distance_Å": 5.01, "neighbours": 2, "spins": "parallel", "J_meV": -70.4}, {"pair": "Fe–Fe", "distance_Å": 5.58, "neighbours": 4, "spins": "opposed", "J_meV": -26.7}, {"pair": "Fe–Fe", "distance_Å": 5.95, "neighbours": 8, "spins": "parallel", "J_meV": 2.4}, {"pair": "Fe–Fe", "distance_Å": 6.26, "neighbours": 4, "spins": "parallel", "J_meV": 15.6}, {"pair": "Fe–Fe", "distance_Å": 7.52, "neighbours": 2, "spins": "parallel", "J_meV": 54.7}, {"pair": "Fe–Fe", "distance_Å": 11.28, "neighbours": 2, "spins": "parallel", "J_meV": -17.2}, {"pair": "Fe–Fe", "distance_Å": 11.28, "neighbours": 4, "spins": "parallel", "J_meV": 0.1}]}, "structure": {"cell": {"a": 3.759, "b": 5.005, "c": 10.114}, "sites": [["Y", "4e", 0, 0.25, 0.1033], ["Fe", "4e", 0, 0.25, 0.6706], ["C", "4e", 0, 0.25, 0.8589]], "relaxed_in": "r²SCAN", "starting_structure": "a calculated one from the Alexandria database"}, "ground_state": {"method": "r²SCAN", "program": "dft", "energy_above_hull_meV_per_atom": 124, "magnetic_order": "antiferromagnetic"}, "notes_on_the_results": {"notes": ["In this calculation it is a metal. The moment on Y (0.28 μB) counts as induced, and not as a spin. Induced moments are by Hirshfeld's partitioning.", "All of one atom's couplings add up to: Fe −35.2 meV. In such a sum each counts as positive where it favours this order. The model fades them out between 12 and 24 Å, and each sum is of the faded ones, though the chief couplings are given whole. Couplings that aren't listed change these sums markedly. In the model, parallel spins lie 165 meV per spin above this order, with the structure held.", "Cooled in UppASD, the model ends in a spiral or canted state, 340 meV per spin below this order. In that state the Fe–Fe pairs at 3.76 Å that are parallel in this order have a mean cosine of −0.99, and the Fe–Fe pairs at 5.01 Å that are parallel in this order have a mean cosine of −1.00.", "In a classical Monte Carlo (UppASD) the cooled state orders at 1500 K, against 2430 K in mean field. Since that state isn't the collinear order that was calculated, neither of its temperatures is given as a value. Couplings from small turns may not hold so far from the calculated order, so they suggest only that turning some spins would lower it. In one direction its order has next to no stiffness, since its layers or chains are hardly coupled or since couplings cancel, and a lone layer or chain of such spins never quite orders. So the Monte Carlo's figure is only an estimate: the temperature at which the order spreads across the finite sample that was simulated, or across one of its layers. Whether and where the real crystal orders would depend on its anisotropy and on quantum fluctuations, which are left out.", "The response is on a k-mesh of 1,024 points, with a smearing of 0.1 eV.", "A metal's distant couplings converge slowly. In our test on 142 metals of up to 16 atoms, by the force theorem, a k-mesh 1.5 times as fine, with the couplings faded out by 36 Å, changed the mean-field temperature by a median 1%. It changed those stiffnesses and magnon speeds that we would give as values by a median 3%, and one in ten by over 14%, and it reversed the order's stability against small turns in 9 of the metals.", "The remaining notes are on the crystal's structure and ground state.", "Another structure of this formula, one built by analogy with a form of YCoC, in space group P4_2/mmc, lies 92 meV per atom below the crystal."]}, "run_times": {"this_property": ["r²SCAN single point (6 atoms, 147 k-points, spin-polarised, light settings): 10 s on 4 vCPUs (AMD EPYC).", "r²SCAN single point with exchange couplings (6 atoms, 1,024 k-points, spin-polarised): 36 min on 8 vCPUs (Intel Xeon).", "UppASD, classical Heisenberg Monte Carlo temperature scan with the model's ground state (2 spins and 1,246 couplings per cell, supercells of some thousands of spins): 4.6 min on 4 vCPUs (AMD EPYC).", "Together these used 5.2 vCPU-hours."]}}